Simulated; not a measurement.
{"formula": "PdTe2O5", "space_group": "C2/c", "property": "spin–orbit splittings at the band edges", "method": {"name": "r²SCAN with spin–orbit coupling", "program": "dft", "known_error": "In our tests on 11 semiconductors with no atom heavier than tellurium, r²SCAN's split-off energies were typically 5% under the measured ones (in Carrier and Wei, arXiv:cond-mat/0403409), while its gaps are usually too narrow, and its spin splittings have had only one test against measurement (Sakano et al., arXiv:1205.3005)."}, "notes": ["The bands, and so the gap, were made self-consistent with spin–orbit coupling, with no atom moved.", "The crystal has an inversion, which with time reversal keeps every level twofold, so no band's spins are split.", "Coordinates of k are in the reciprocal axes of the conventional cell."], "caution": "The crystal's structure or ground state is in some doubt; see the notes after the results.", "values": {"r²SCAN_gap_without_the_coupling_eV": 1.06, "r²SCAN_gap_with_the_coupling_eV": 1.04, "valence_top_at": "zone-boundary point k = (0.5, 0.5, 0)", "conduction_bottom_at": "zone-boundary point k = (0.5, 0.5, 0)", "valence_spin_splitting_meV": 0, "valence_spin_splitting_coefficient_α_eV_Å": 0, "conduction_spin_splitting_meV": 0, "conduction_spin_splitting_coefficient_α_eV_Å": 0}, "structure": {"cell": {"a": 12.422, "b": 5.406, "c": 7.456, "beta": 111.59}, "sites": [["Pd", "4a", 0, 0, 0], ["Te", "8f", 0.1546, 0.4616, 0.3411], ["O", "4e", 0, 0.5896, 0.25], ["O", "8f", 0.1307, 0.2402, 0.1363], ["O", "8f", 0.1368, 0.2312, 0.5223]], "relaxed_in": "r²SCAN+rVV10", "starting_structure": "a calculated one from the Open Quantum Materials Database"}, "ground_state": {"method": "r²SCAN+rVV10", "program": "dft", "energy_above_hull_meV_per_atom": 72, "magnetic_order": "none"}, "notes_on_the_results": {"notes": ["Without the coupling, neither edge is a threefold level that lies clear of the other bands, so no split-off energy is given.", "The remaining notes are on the crystal's structure and ground state.", "In our tests on compounds of Rh, Ir, Pd, Pt or Au with oxygen or a halogen, so narrow a gap in r²SCAN+rVV10 was typically 45 to 65% narrower than HSE06's, which may itself be too wide."]}, "run_times": {"this_property": ["r²SCAN single point (16 atoms, 36 k-points): 12 s on 4 vCPUs (AMD EPYC).", "r²SCAN single point (16 atoms, 200 k-points): 9 s on 16 vCPUs (AMD EPYC).", "r²SCAN single point with band energies (16 atoms, 36 k-points, bands at 88 k-points): 9 s on 16 vCPUs (AMD EPYC).", "r²SCAN single point with band energies (16 atoms, 36 k-points, bands at 24 k-points): 13 s on 4 vCPUs (AMD EPYC).", "r²SCAN+SOC single point with band energies (16 atoms, 36 k-points, with a search for the band edges over many further k-points): 16 s on 16 vCPUs (AMD EPYC).", "Together these used 11 vCPU-minutes."]}}